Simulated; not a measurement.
{"subject": "A step of wet etching: the Cd–Se bond of Cd(OH)(H₂O)₂–SeH, attacked in water by H₃O⁺ (hydrolysis), with 3 further water molecules", "context": "The cluster is a free molecule that stands for one site of CdSe, with no lattice to hold it. A metal starts with at most four neighbours here, fewer than it has in many solids, and so may react far more easily than its film. Its levels include its uptake of water, which is taken to be fast, so they aren't like for like with a nonmetal's. It can take up only the case's own few waters, which it shares with any second metal, so it may still have too few. The etchant is met in acid baths. Clusters and etchants are crossed systematically, so this needn't be a workable etch, and one step's rate isn't a film's etch rate.", "cluster_smiles": "[OH][Cd:1](<-[OH2])(<-[OH2])[SeH:2]", "etchant_smiles": "[OH3+:3]", "numbered_atoms": "1 is the centre, 2 leaves it, and 3 or an atom like it attacks. Protons on N, O, S and halogens are free to move, so the names are of the starting forms.", "total_charge": 1, "method": {"search": "A learned potential (OrbMol-v2), with a correction for the solvent that we fitted to DFT, searched at random for the complexes, intermediates and saddles, with protons passing directly or by way of the other molecules. It kept only paths on which the named etchant breaks the named bond, though a water may bind the centre too, and which leave the cluster's other bonds whole. So an attack by another of the molecules, on another bond or on a capping group may be faster. Most of that search ran on a quicker network that we taught to copy the potential, which then refined the lowest. A second search tried more of the waters on each metal, and other ways of sharing them and their protons, at the minima and saddles of the likelier paths, and a third did so again at those that then seemed to decide the barrier. DFT converged those that seemed clearly lower, and ωB97M-V chose among them. B3LYP-D4 binds each of a metal's ligands about 10 kJ/mol more weakly than ωB97M-V. That, and its liking for H₃O⁺, were then allowed for in choosing those forms, the paths and the side wells. All structures are closed shells, so no path by way of radicals, or of the solid's own electrons and holes, was searched.", "structures_and_vibrations": "B3LYP-D4 in PySCF, in a C-PCM continuum of water with SMD's radii (but at least 2 Å for metals), then converged the lowest candidates, followed each saddle downhill to both its ends by relaxations in short steps, and gave the vibrations, by differences of its forces. Its basis is def2-SVP on H to F, and def2-TZVP on heavier atoms without the main groups' f functions, with diffuse functions on N, chalcogens and halogens. Every structure, vibration and energy here is from DFT or beyond. ", "energies": "Final energies are single points by PySCF, in the def2-TZVPD basis with density fitting, in SMD's continuum of water at 25 °C, with SMD18's radii for Br and I and at least 2 Å for each metal. Elements past Kr have def2's scalar-relativistic core potentials, and there is no other relativity, no spin–orbit coupling and no counterpoise correction. The second continuum is C-PCM, with 1.2 times the van der Waals radii (1.32 Å for H, and at least 2.4 Å for metals) and no surface tensions. The values in a vacuum are on the same structures. There most ions with two or more negative charges don't bind their last electrons, which only the basis holds in. CCSD(T) is a composite estimate of its basis limit in a vacuum, with ωB97M-V's solvation energy added: Hartree–Fock in quadruple zeta, MP2's correlation extrapolated from triple and quadruple zeta (both by PySCF), and Psi4's DLPNO-CCSD(T) less its local MP2 in triple zeta, with its normal cut-offs, but for a tight one on pairs and looser ones on triples. The bases are jun-cc-pV(n+d)Z for H, B to F and Al to Cl, cc-pwCVnZ for the d block, and aug-cc-pwCVnZ less its highest diffuse shell for the heavier p block, with core potentials from Cu on. The d block's outer cores and the heavier p block's d shells are correlated, and other cores are frozen. On 14 small reactions of ours, the local approximation was 0.014 eV (0.6% of their mean size) from canonical CCSD(T) on average, and at most 0.04 eV (3%), and bound every complex a little too weakly.", "charges_and_bond_orders": "Charges, Wiberg's bond orders (both in intrinsic atomic orbitals) and frontier levels are ωB97M-V's in SMD. Atoms are numbered by their lines in that point's own structure, and angles are in degrees.", "free_energies": "A free energy adds to each method's energy the zero-point and thermal terms of a rigid rotor and harmonic oscillator, with Grimme's free-rotor entropy for soft modes, at 1 mol/L. Each state is the lowest arrangement that was found for it, with no symmetry number or entropy of conformers, so values are for one bond. Changes of conformer and of hydrogen bonds, the moves of protons away from an intermediate's centre or within the reactants' and products' complexes, and a metal's uptake of water are all taken to be fast.", "barriers_and_rates": "The barrier is the largest rise in free energy along the path, from the separate reactants, their complex, or any intermediate that is reached before that rise's top. B3LYP-D4, with estimated thermal terms, judges which minima off the path are so reached. But where such a minimum seemed deep enough to raise the barrier, and its way in lay within about 30 kJ/mol of that top, ωB97M-V at 25 °C settles it for all methods. Every method's barrier is along the path that is lowest by ωB97M-V, which needn't be its own lowest. Rates are Eyring's, with no tunnelling or recrossing. The continuum is that of pure water at 25 °C at every temperature, which is a rough stand-in for a hot or concentrated bath, and its own entropy is counted in the energy. Bringing molecules together costs a gas's entropy here, so a barrier from the separate reactants probably grows too fast with temperature, by roughly 15 kJ/mol in 100 K, and these rates give no reliable activation energy."}, "known_errors": "These calculations missed their check against measurements, in every method. On 31 measured rates of molecules in water, ωB97M-V's barriers are 13 kJ/mol (17%) off on average, which is over a hundredfold in rate. It orders 49 of 53 clearly different pairs of molecules' rates rightly, but its differences are about as far off as the measured ones are large. Against 19 etch rates of Si, Ge and their compounds, each taken as one site's barrier, it's 27 kJ/mol (30%) off, and orders only 16 of 21 clear pairs rightly, so it doesn't predict selectivities. Its 22 activation energies are 30 kJ/mol (51%) too low on average. No molecule tested an oxidation, fluoride's attack on Si, or any bond of Si or Ge but Si–O, and nothing tested HfO₂, ZrO₂, a low-k film or any III–V compound but AlN. For metals, ωB97M-V's barriers are 15 kJ/mol (29%) too low on average for eight exchanges on dissolved Al and Ga. Against nine etch rates of metals' oxides they are 44 (54%) too low, and order only 8 of 14 clear pairs rightly. Water's own path also runs in such a bath, so a barrier above water's doesn't mean that this etchant slows the step. In our own tests, three new searches in place of the one, with an earlier and less thorough way of following them up, moved 102 barriers by 4 kJ/mol (6%) on average, 13 of them by over 10, and by at most 26. Converging and vibrating the structures again in a triple-zeta basis on every atom moved 21 smaller cases' barriers by 1.2 kJ/mol (1.4%) on average, and by at most 4. The forces leave out the grid's response. Adding it, on a finer grid, moved 34 structures' free energies by 0.3 kJ/mol on average (0.4% of a typical barrier), and by at most 3.", "separate_reactants": {"about": "The zero of every level is the cluster alone at 1 mol/L, and the etchant together with its waters at 1 mol/L, each in the continuum. Its metal has taken up no more water there, so the other levels include any that it then binds.", "cluster": {"centre": "Cd2", "centre's_charge": 1.43, "centre's_neighbours": [{"atoms": "Cd2–Se5", "group": "SeH, which leaves", "length_ang": 2.551, "bond_order": 0.45, "charge": -0.75}, {"atoms": "Cd2–O1", "group": "OH", "length_ang": 2.111, "bond_order": 0.25, "charge": -1.2, "hydrogen_bonds_accepted": 0, "angle_from_the_leaving_atom": 150}, {"atoms": "Cd2–O3", "group": "OH₂", "length_ang": 2.425, "bond_order": 0.06, "charge": -0.81, "hydrogen_bonds_accepted": 0, "angle_from_the_leaving_atom": 106}, {"atoms": "Cd2–O4", "group": "OH₂", "length_ang": 2.416, "bond_order": 0.06, "charge": -0.81, "hydrogen_bonds_accepted": 0, "angle_from_the_leaving_atom": 107}], "highest_filled_eV": -8.669, "lowest_empty_eV": 0.51, "imaginary_modes_counted_as_real_per_cm": ["85i", "64i"]}, "etchant_with_its_waters": {"molecules": "H₃O⁺ + 3 H₂O", "highest_filled_eV": -12.24, "imaginary_modes_counted_as_real_per_cm": ["30i"]}}, "mechanism": "hydrolysis, in which the metal's uptake of water isn't counted as a step of its own", "lowest_path_found": [{"point": "the reactants' complex", "molecules": "CdSeH₁₁O₅⁺ + 2 H₂O", "free_energy_at_25_C_kJ_per_mol": {"ωB97M-V": -56.6, "PBE0-D3(BJ)": -44.8, "r²SCAN-D4": -52.4, "LC-ωPBE-D3(BJ)": -46.8, "ωB97M-V in C-PCM": -72.3}, "energy_without_thermal_terms_by_ωB97M-V_kJ_per_mol": -129.0, "centre": "Cd2", "centre's_charge": 1.48, "centre's_neighbours": [{"atoms": "Cd2–Se5", "group": "SeH, which leaves", "length_ang": 2.614, "bond_order": 0.38, "charge": -0.79}, {"atoms": "Cd2–O1", "group": "OH₂", "length_ang": 2.384, "bond_order": 0.09, "charge": -0.81, "hydrogen_bonds_accepted": 0, "angle_from_the_leaving_atom": 179}, {"atoms": "Cd2–O3", "group": "OH₂", "length_ang": 2.433, "bond_order": 0.08, "charge": -0.82, "hydrogen_bonds_accepted": 0, "angle_from_the_leaving_atom": 100}, {"atoms": "Cd2–O4", "group": "OH₂", "length_ang": 2.461, "bond_order": 0.07, "charge": -0.79, "hydrogen_bonds_accepted": 1, "angle_from_the_leaving_atom": 102}, {"atoms": "Cd2–O6", "group": "OH₂", "length_ang": 2.435, "bond_order": 0.07, "charge": -0.81, "hydrogen_bonds_accepted": 0, "angle_from_the_leaving_atom": 101}, {"atoms": "Cd2–O9", "group": "OH₂", "length_ang": 2.412, "bond_order": 0.08, "charge": -0.82, "hydrogen_bonds_accepted": 0, "angle_from_the_leaving_atom": 101}], "imaginary_modes_counted_as_real_per_cm": ["22i"]}, {"point": "saddle 1", "what": "Between the two ends of its descents, Cd2–O6 forms, Cd2–O8 forms and Cd2–Se5 breaks.", "unstable_mode_per_cm": "63i", "that_mode_mostly_changes": ["Cd2–Se5"], "free_energy_at_25_C_kJ_per_mol": {"ωB97M-V": -7.8, "PBE0-D3(BJ)": 6.6, "r²SCAN-D4": -3.7, "LC-ωPBE-D3(BJ)": 2.2, "ωB97M-V in C-PCM": -18.4}, "energy_without_thermal_terms_by_ωB97M-V_kJ_per_mol": -77.4, "centre": "Cd2", "centre's_charge": 1.57, "centre's_neighbours": [{"atoms": "Cd2–Se5", "group": "SeH, which leaves", "length_ang": 3.395, "bond_order": 0.07, "charge": -0.82}, {"atoms": "Cd2–O1", "group": "OH₂", "length_ang": 2.402, "bond_order": 0.09, "charge": -0.82, "hydrogen_bonds_accepted": 0, "angle_from_the_leaving_atom": 142}, {"atoms": "Cd2–O3", "group": "OH₂", "length_ang": 2.343, "bond_order": 0.11, "charge": -0.8, "hydrogen_bonds_accepted": 0, "angle_from_the_leaving_atom": 98}, {"atoms": "Cd2–O4", "group": "OH₂", "length_ang": 2.322, "bond_order": 0.12, "charge": -0.81, "hydrogen_bonds_accepted": 0, "angle_from_the_leaving_atom": 82}, {"atoms": "Cd2–O6", "group": "OH₂", "length_ang": 2.376, "bond_order": 0.1, "charge": -0.81, "hydrogen_bonds_accepted": 0, "angle_from_the_leaving_atom": 66}, {"atoms": "Cd2–O8", "group": "OH₂", "length_ang": 2.392, "bond_order": 0.1, "charge": -0.81, "hydrogen_bonds_accepted": 0, "angle_from_the_leaving_atom": 66}, {"atoms": "Cd2–O9", "group": "OH₂", "length_ang": 2.402, "bond_order": 0.08, "charge": -0.8, "hydrogen_bonds_accepted": 0, "angle_from_the_leaving_atom": 141}], "other_imaginary_modes_counted_as_real_per_cm": ["105i", "15i"]}, {"point": "the products' complex", "molecules": "CdH₁₂O₆²⁺ + SeH⁻ + H₂O", "free_energy_at_25_C_kJ_per_mol": {"ωB97M-V": -14.8, "PBE0-D3(BJ)": -2.8, "r²SCAN-D4": -10.7, "LC-ωPBE-D3(BJ)": -8.4, "ωB97M-V in C-PCM": -19.2}, "energy_without_thermal_terms_by_ωB97M-V_kJ_per_mol": -84.9, "centre": "Cd2", "centre's_charge": 1.59, "centre's_neighbours": [{"atoms": "Cd2–Se5", "group": "SeH, which leaves", "length_ang": 4.333, "bond_order": 0, "charge": -0.83}, {"atoms": "Cd2–O1", "group": "OH₂", "length_ang": 2.328, "bond_order": 0.11, "charge": -0.82, "hydrogen_bonds_accepted": 0}, {"atoms": "Cd2–O3", "group": "OH₂", "length_ang": 2.347, "bond_order": 0.1, "charge": -0.8, "hydrogen_bonds_accepted": 0}, {"atoms": "Cd2–O4", "group": "OH₂", "length_ang": 2.346, "bond_order": 0.11, "charge": -0.81, "hydrogen_bonds_accepted": 0}, {"atoms": "Cd2–O6", "group": "OH₂", "length_ang": 2.329, "bond_order": 0.11, "charge": -0.82, "hydrogen_bonds_accepted": 0}, {"atoms": "Cd2–O8", "group": "OH₂", "length_ang": 2.338, "bond_order": 0.11, "charge": -0.82, "hydrogen_bonds_accepted": 0}, {"atoms": "Cd2–O9", "group": "OH₂", "length_ang": 2.346, "bond_order": 0.1, "charge": -0.8, "hydrogen_bonds_accepted": 0}], "imaginary_modes_counted_as_real_per_cm": ["89i"]}], "barrier": {"at_25_C_kJ_per_mol": {"ωB97M-V": 48.8, "PBE0-D3(BJ)": 51.4, "r²SCAN-D4": 48.7, "LC-ωPBE-D3(BJ)": 48.9, "ωB97M-V in C-PCM": 53.9}, "range_over_the_methods_kJ_per_mol": 5.2, "that_range_as_percent_of_ωB97M-V's_barrier": 11, "by_ωB97M-V_it_runs": "from the reactants' complex to saddle 1", "its_parts_by_ωB97M-V_kJ_per_mol": {"energy_in_a_vacuum": 92.3, "the_continuum": -40.7, "zero_point_energy": -3.7, "thermal_enthalpy": -1.3, "minus_T_times_entropy": 2.2}, "the_same_rise_by_the_structures'_B3LYP-D4_kJ_per_mol": 56.2}, "rates": [{"celsius": 25, "barrier_by_ωB97M-V_kJ_per_mol": 48.8, "log10_of_the_rate_per_second_with_1_mol_per_L_of_etchant": {"ωB97M-V": 4.2, "PBE0-D3(BJ)": 3.8, "r²SCAN-D4": 4.3, "LC-ωPBE-D3(BJ)": 4.2, "ωB97M-V in C-PCM": 3.4}}, {"celsius": 80, "barrier_by_ωB97M-V_kJ_per_mol": 49.0, "log10_of_the_rate_per_second_with_1_mol_per_L_of_etchant": {"ωB97M-V": 5.6, "PBE0-D3(BJ)": 5.2, "r²SCAN-D4": 5.6, "LC-ωPBE-D3(BJ)": 5.6, "ωB97M-V in C-PCM": 4.9}}, {"celsius": 160, "barrier_by_ωB97M-V_kJ_per_mol": 49.3, "log10_of_the_rate_per_second_with_1_mol_per_L_of_etchant": {"ωB97M-V": 7.0, "PBE0-D3(BJ)": 6.7, "r²SCAN-D4": 7.0, "LC-ωPBE-D3(BJ)": 7.0, "ωB97M-V in C-PCM": 6.4}}], "net_reaction": {"about": "That bond's reaction with the neutral reagent, between separate molecules in the continuum with no explicit water, each at 1 mol/L but for water, which is pure. Against eight measured equilibria, ωB97M-V's net reactions are 28 kJ/mol (109%) too favourable for the four in which HF replaces a borate's OH, and 6 (47%) off on average for the rest.", "smiles": "O + [OH][Cd](<-[OH2])(<-[OH2])[SeH] >> [OH][Cd]([OH])(<-[OH2])<-[OH2] + [SeH2]", "free_energy_at_25_C_kJ_per_mol": {"ωB97M-V": 86.1, "PBE0-D3(BJ)": 94.0, "r²SCAN-D4": 85.1, "LC-ωPBE-D3(BJ)": 86.3, "CCSD(T)": 86.3, "ωB97M-V in C-PCM": 93.1}, "energy_without_thermal_terms_by_ωB97M-V_kJ_per_mol": 111.5}, "starts_in_the_search": 11448, "doubts": ["Some of these results are doubtful; see the notes after them."], "series": ["Cd(OH)(H₂O)₂ bound to a chalcogen, in which what changes is the group that leaves", "Cd(OH)(H₂O)₂–SeH with each etchant"], "structures_ang": {"the separate cluster": ["O -1.978 -0.094 1.441", "Cd -0.299 -0.751 0.345", "O 1.043 1.238 0.693", "O -1.027 0.287 -1.712", "Se 1.343 -2.600 -0.281", "H -2.199 -0.763 2.105", "H 0.652 1.797 1.385", "H 1.923 1.005 1.032", "H -1.322 1.201 -1.564", "H -0.291 0.363 -2.340", "H 2.155 -1.682 -1.102"], "the reactants' complex": ["O -1.401 0.682 -0.859", "Cd 0.909 0.178 -0.554", "O 0.872 2.495 0.187", "O -0.046 -0.474 1.618", "Se 3.444 -0.355 -0.207", "O 0.928 1.018 -2.838", "O -1.465 -2.659 0.762", "O -1.400 1.906 1.625", "O 0.097 -1.927 -1.408", "H -1.018 1.048 1.919", "H 1.652 2.675 0.735", "H 0.105 2.526 0.803", "H 0.657 -0.736 2.234", "H -0.573 -1.292 1.443", "H 3.170 -1.692 0.352", "H 0.847 1.986 -2.844", "H -2.424 -2.542 0.662", "H -1.526 1.254 -1.632", "H -1.662 1.225 -0.084", "H -1.356 -3.526 1.186", "H -1.980 2.218 2.335", "H 1.794 0.841 -3.240", "H -0.468 -2.308 -0.696", "H 0.843 -2.541 -1.499"], "saddle 1": ["O 0.710 -1.984 0.472", "Cd 0.176 0.103 -0.591", "O 2.067 -0.032 -1.967", "O -1.662 0.234 0.821", "Se 0.213 3.457 -0.067", "O -0.839 1.370 -2.326", "O -0.906 -1.630 2.687", "O 1.734 0.816 1.078", "O -0.930 -1.573 -1.908", "H 1.649 -2.009 0.714", "H 1.926 0.422 -2.815", "H 2.827 0.419 -1.565", "H -0.479 -2.426 -1.804", "H -1.492 -0.369 1.585", "H -0.972 3.322 0.802", "H -0.722 2.242 -1.874", "H 0.221 -1.970 1.329", "H -1.798 1.222 -2.356", "H -1.528 -2.327 2.949", "H -0.512 -1.313 3.516", "H 1.472 1.768 1.032", "H 1.451 0.513 1.956", "H -0.903 -1.385 -2.860", "H -1.703 1.131 1.193"], "the products' complex": ["O 0.721 -2.106 0.581", "Cd 0.253 -0.224 -0.707", "O 2.164 -0.593 -2.019", "O -1.637 0.087 0.648", "Se -0.466 3.838 0.618", "O -0.371 1.682 -1.892", "O -0.804 -1.460 2.767", "O 1.515 1.186 0.666", "O -0.981 -1.555 -2.192", "H 1.666 -2.193 0.783", "H 2.005 -0.401 -2.958", "H 2.889 -0.002 -1.760", "H -0.780 -2.499 -2.085", "H -1.457 -0.390 1.493", "H -1.597 3.233 1.348", "H -0.480 2.397 -1.207", "H 0.268 -1.978 1.449", "H -1.246 1.584 -2.300", "H -1.396 -2.117 3.168", "H -0.382 -1.006 3.514", "H 0.972 2.015 0.763", "H 1.599 0.830 1.565", "H -0.781 -1.359 -3.122", "H -1.675 1.031 0.879"]}, "notes_on_the_results": {"doubts": ["For saddle 1: a further imaginary mode of 105i cm⁻¹ remained, though it was pushed along that mode and relaxed again."]}, "run_times": ["search by a learned potential (OrbMol-v2) plus a model of solvation (24 atoms): 530 s on 32 vCPUs (AMD EPYC).", "convergence of saddles, with the descents to their ends, by B3LYP-D4 in C-PCM water, in PySCF, 3 runs (24 atoms): 539 to 674 s each on 8 vCPUs (AMD EPYC, Intel Xeon).", "relaxation of the lowest candidates by B3LYP-D4 in C-PCM water, in PySCF, 7 runs (24 atoms): 67 to 1,500 s each on 8 vCPUs (AMD EPYC, Intel Xeon).", "search by a learned potential (OrbMol-v2) plus a model of solvation, 6 runs (11 to 24 atoms): 85 to 775 s each on 16 vCPUs (AMD EPYC, Intel Xeon).", "vibrations by B3LYP-D4 in C-PCM water, in PySCF, 4 runs (24 atoms): 880 to 1,256 s each on 16 vCPUs (AMD EPYC, Intel Xeon).", "def2-TZVPD single points in PySCF, in four functionals in SMD water, and in ωB97M-V also in C-PCM and a vacuum, 11 runs (3 to 24 atoms): 17 to 857 s each on 4 vCPUs (AMD EPYC).", "relaxation of the lowest candidates by B3LYP-D4 in C-PCM water, in PySCF, 6 runs (3 to 13 atoms): 12 to 311 s each on 4 vCPUs (AMD EPYC).", "vibrations by B3LYP-D4 in C-PCM water, in PySCF, 5 runs (3 to 13 atoms): 7 to 289 s each on 4 vCPUs (AMD EPYC, Intel Xeon).", "search by a learned potential (OrbMol-v2) plus a model of solvation, 2 runs (3 atoms): 10 to 13 s each on 4 vCPUs (AMD EPYC)."]}